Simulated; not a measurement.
{"formula": "Li3CeTh2Se6", "space_group": "C2/m", "property": "band gap", "method": {"name": "HSE06, without phonons or spin–orbit coupling", "program": "dft", "known_error": "In our tests HSE06 left no gap in two magnets that are measured to have one of about 1 eV or more."}, "notes": ["The calculation keeps the crystal's symmetry, so it could miss a gap that needs orbitals or charges to order, or atoms to pair.", "The remaining notes are on the crystal's structure and ground state.", "r²SCAN leaves the 4f electron of trivalent Ce at the Fermi level, which can make an insulator a metal. A partly filled 4f shell has several states in r²SCAN, and a calculation can end in one that is up to 0.1 eV per atom above the lowest.", "r²SCAN can give a metal moments that are too large, or that the real one lacks, and can choose the wrong order."], "structure": {"cell": {"a": 7.176, "b": 12.419, "c": 7.051, "beta": 109.84}, "sites": [["Li", "2a", 0, 0, 0], ["Li", "4g", 0, 0.3332, 0], ["Ce", "2d", 0, 0.5, 0.5], ["Th", "4h", 0, 0.1661, 0.5], ["Se", "4i", 0.2501, 0, 0.768], ["Se", "8j", 0.2418, 0.17, 0.2351]], "relaxed_in": "r²SCAN", "starting_structure": "a calculated one from the Alexandria database"}, "values": {"band_gap_eV": 0.0}, "ground_state": {"method": "r²SCAN", "program": "dft", "energy_above_hull_meV_per_atom": 72, "band_gap_eV": 0.0, "band_gap_with_spin_orbit_eV": 0.0, "magnetic_order": "antiferromagnetic"}, "run_times": {"this_property": ["HSE06 single point with band energies, 2 runs (24 atoms, 18 k-points, bands at 12 k-points, spin-polarised): 28 to 31 min each on 32 vCPUs (Intel Xeon).", "PBEsol+U single point, 2 runs (24 atoms, 4 k-points, spin-polarised): 21 to 69 s each on 4 vCPUs (Intel Xeon).", "PBEsol+U search for the lowest filling of the orbitals (24 atoms, 4 k-points, spin-polarised, light settings): 1.7 min on 4 vCPUs (Intel Xeon).", "Together these used 32 vCPU-hours."]}}